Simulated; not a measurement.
{"formula": "ScRuPdZn", "space_group": "Pmmm", "property": "Mössbauer parameters", "of": {"nucleus": "99Ru"}, "method": {"name": "r²SCAN", "program": "dft", "known_error": "In our tests its isomer shifts missed 11 measured ones by 0.06 mm/s on average, of a range of 1.9."}, "notes": ["The parameters are for atoms at rest. Velocities are for the γ ray of 89.4 keV. The coupling is eQVzz, for the excited level's tabulated quadrupole moment Q of +231 mb (Stone, IAEA, INDC(NDS)-0833, 2021).", "The isomer shift is against Ru metal, from the density at the nucleus by a straight line that is fitted to the measured shifts of 11 sites. Four of those are complex ions, which we calculated in salts of our own choice. We haven't compared this nucleus's calculated couplings with measured ones.", "Where the asymmetry is near 1, the signs and Vzz's axis say little."], "structure": {"cell": {"a": 3.305, "b": 4.208, "c": 4.318}, "sites": [["Sc", "1a", 0, 0, 0], ["Ru", "1f", 0.5, 0.5, 0], ["Pd", "1d", 0.5, 0, 0.5], ["Zn", "1g", 0, 0.5, 0.5]], "relaxed_in": "r²SCAN", "starting_structure": "a calculated one from the Alexandria database"}, "values": {"sites": {"Ru": {"isomer_shift_mm_per_s": -0.43, "quadrupole_coupling_mm_per_s": 0.46, "Vzz_1e21_V_per_m2": 5.91, "asymmetry": 0.91, "Vzz_axis": "along b"}}}, "ground_state": {"method": "r²SCAN", "program": "dft", "energy_above_hull_meV_per_atom": 6, "magnetic_order": "none"}, "notes_on_the_results": {"notes": ["By Löwdin's projections, Ru's d orbitals hold 7.78 electrons, and dxy + dx²−y² − (dxz + dyz)/2 − dz² is −0.05, with z along the axis of Vzz. These counts move charge from anions to cations, so they compare only between sites with like neighbours, and to about 0.03 electron. A positive imbalance makes Vzz more positive, but uneven p orbitals, which aren't counted, often outweigh it."]}, "run_times": {"this_property": ["r²SCAN single point with electric field gradients, 2 runs (4 atoms): 14 s (6,552 k-points) and 25 s (16,416 k-points) on 16 vCPUs (AMD EPYC).", "r²SCAN single point (4 atoms, 3,388 k-points): 32 s on 4 vCPUs (AMD EPYC).", "Together these used 13 vCPU-minutes."]}}